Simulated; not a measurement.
{"formula": "KClO4", "space_group": "Pnma", "property": "relaxed structure and ground state", "method": {"name": "B3LYP", "program": "dft", "in_general": "The crystal is relaxed with density functional theory in a plane-wave PAW code, using B3LYP, a hybrid functional that was fitted to molecules, with a fifth of exact exchange, with spin. DFT starts from a learned potential's guess (PET-MAD or PET-OMat) where that lies near the starting structure, and from the starting structure too where the guess goes far. A few collinear magnetic orders are tried wherever a moment survives, and the relaxation keeps the starting symmetry unless such an order lowers it. All this is at 0 K, for perfectly ordered crystals, without zero-point energy, spin–orbit coupling, a Hubbard U or long-range dispersion forces. Here r²SCAN relaxes each crystal first and searches its magnetic orders. B3LYP then relaxes it again on a coarser k-mesh, and its energy is corrected to the usual mesh by the change that r²SCAN shows between the two. In HSE06, where we tested it, that leaves an error of about 2 meV per atom in an insulator, and up to 20 in a metal. Where both functionals give a crystal no moments and a gap of over 0.15 eV, and r²SCAN shows that the coarser mesh displaces its structure, that is corrected in the same way."}, "structure": {"cell": {"a": 8.99, "b": 5.85, "c": 7.41}, "sites": [["K", "4c", 0.1814, 0.25, 0.1589], ["Cl", "4c", 0.0659, 0.25, 0.6856], ["O", "4c", 0.185, 0.25, 0.5543], ["O", "4c", 0.4234, 0.25, 0.903], ["O", "8d", 0.079, 0.048, 0.7993]], "relaxed_in": "B3LYP", "starting_structure": "a measured one from the Crystallography Open Database", "before_relaxation": {"space_group": "Pnma", "cell": {"a": 8.768, "b": 5.624, "c": 7.204}, "sites": [["K", "4c", 0.1804, 0.25, 0.1614], ["Cl", "4c", 0.0695, 0.25, 0.6884], ["O", "4c", 0.194, 0.25, 0.5571], ["O", "4c", 0.4254, 0.25, 0.9061], ["O", "8d", 0.0809, 0.0406, 0.8056]]}}, "values": {"volume_Å3_per_atom": 16.24, "density_g_per_cm3": 2.36, "formation_energy_eV_per_atom": -0.555, "band_gap_eV": 7.9, "least_direct_gap_eV": 7.94, "magnetic_order": "none"}, "measured": ["Measured at 120 K: a = 8.768 Å, b = 5.624 Å and c = 7.204 Å (Marabello et al., Acta Crystallographica A, 2004; COD 9011079). The relaxed volume is 9.7% larger. In the measured cell, the relaxed fractional coordinates put every atom within 0.09 Å of its measured place."], "notes_on_the_results": {"notes": ["Relaxed KClO₄: space group Pnma, 24 atoms in the primitive cell, 16.24 Å³ per atom, 2.36 g/cm³", "Neighbours: K has 10 O at 2.89 to 3.26 Å [2 more O at 3.57 Å]. Cl has 4 O (1 at 1.44, 1 at 1.45 and 2 at 1.46 Å). O1 has 1 Cl at 1.45 Å and 3 K (1 at 2.93 and 2 at 3.26 Å). O2 has 1 Cl at 1.44 Å and 1 K at 2.89 Å. O3 has 1 Cl at 1.46 Å and 3 K (1 at 2.94, 1 at 2.96 and 1 at 3.06 Å).", "Formation energy: −0.555 eV per atom, from bcc K (space group Im-3m), Cl₂ molecules and O₂ molecules.", "Magnetism: no moments.", "r²SCAN had relaxed the crystal to 14.94 Å³ per atom.", "Band gap (B3LYP): 7.90 eV, indirect, from a point near k = (0, 0, 0.33) to Γ. At their nearest, the two edges' k-points lie 0.28 Å⁻¹ apart. The least direct gap is 7.94 eV, at Γ. On this structure r²SCAN's gap is 6.52 eV, and its least direct gap is 6.55 eV. Here k is in the reciprocal axes of the conventional cell."]}, "run_times": {"this_calculation": ["r²SCAN single point, 2 runs (24 atoms): 7 s (24 k-points, spin-polarised) and 18 s (120 k-points) on 16 vCPUs (Intel Xeon).", "r²SCAN single point, 2 runs (24 atoms): 6 s (12 k-points) and 24 s (120 k-points) on 4 vCPUs.", "r²SCAN relaxation (24 atoms, 24 k-points, 5 steps): 31 s on 4 vCPUs (Intel Xeon Platinum 8488C).", "B3LYP relaxation (24 atoms, 12 k-points, 6 steps): 50 s on 16 vCPUs (Intel Xeon).", "r²SCAN single point with band energies, 2 runs (24 atoms, 24 k-points): 7 s (bands at 54 k-points) and 9 s (bands at 22 k-points) on 16 vCPUs.", "B3LYP single point with band energies (24 atoms, 16 k-points, bands at 2 k-points): 28 s on 16 vCPUs (Intel Xeon).", "Together these used 36 vCPU-minutes."]}}